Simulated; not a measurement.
{"formula": "Ti3Sn", "space_group": "Pm-3n", "property": "relaxed structure and formation energy", "method": {"name": "r²SCAN", "program": "dft", "known_error": "On alloys and other crystals with few anions or none in our tests, it missed measured formation enthalpies by 0.05 eV per atom and volumes by 1.5% on average. Its competing phases and elements may have used any of our builds. Put on one zero, their energies agreed within 0.13 meV per atom in nine of ten, but about one magnetic run in fifty ended in another state."}, "notes": ["A learned potential took the relaxation's first steps, and DFT finished it. No distortion of lower symmetry was looked for, except any that an order of spins or orbitals brings, so the crystal may be unstable against one.", "The values with spin–orbit coupling rest on a further run, with no atom moved and the spins started along c. All the others leave it out.", "The hull is built from a list of measured and predicted phases of these elements, in the same method. Most of those were relaxed by a learned potential and then loosely by DFT, which in a few left the potential's cell as it was.", "In our tests the cohesive energies of 22 transition metals missed by 0.4 eV per atom on average, and a compound carries its elements' errors in proportion.", "The states at the Fermi level are averaged over about 0.1 eV.", "The formation energy is relative to ω-Ti (lower in r²SCAN than its usual form) and grey Sn.", "r²SCAN puts grey tin, the reference for Sn, about 0.1 eV per atom too far below white tin, the metal (against the real difference in Mehl et al., arXiv:2010.07168). So a metal's formation energy can be about 0.1 eV too high for each Sn atom, as our fit to measured intermetallics also finds, with a wide scatter. That changes its energy above the hull only where elemental Sn is a competing phase.", "r²SCAN can give a metal moments that are too large, or that the real one lacks, and can choose the wrong order."], "structure": {"cell": {"a": 5.269}, "sites": [["Ti", "6c", 0.25, 0, 0.5], ["Sn", "2a", 0, 0, 0]], "relaxed_in": "r²SCAN", "before_relaxation": {"source": "a calculated one from the Alexandria database", "space_group": "Pm-3n", "cell": {"a": 5.234}, "sites": [["Ti", "6c", 0.25, 0, 0.5], ["Sn", "2a", 0, 0, 0]]}}, "values": {"formation_energy_eV_per_atom": -0.344, "energy_above_hull_meV_per_atom": 0, "cohesive_energy_eV_per_atom": 4.67, "band_gap_eV": 0.0, "states_at_fermi_level_per_eV_per_atom": 0.61, "unenhanced_sommerfeld_coefficient_mJ_per_K2_per_mol_of_atoms": 1.43, "density_g_per_cm3": 5.95, "volume_Å3_per_atom": 18.29, "magnetic_order": "ferromagnetic", "kind_of_order_is_decided_in_this_method": true, "net_moment_μB_per_formula_unit": 3.54, "formation_energy_with_spin_orbit_eV_per_atom": -0.344, "band_gap_with_spin_orbit_eV": 0.0, "states_at_fermi_level_with_spin_orbit_per_eV_per_atom": 0.61, "dimensions_of_bonding": 3, "is_polar": false, "nearest_neighbours_Å": {"Ti–Ti": 2.63, "Ti–Sn": 2.95}, "neighbours": {"Ti": "10 Ti (2 at 2.63 and 8 at 3.23 Å) and 4 Sn at 2.95 Å", "Sn": "12 Ti at 2.95 Å [icosahedron]"}, "lowest_mixture_of_other_formulas": [{"formula": "Ti5Sn", "space_group": "Cmmm", "share_of_atoms": 0.5, "formation_energy_eV_per_atom": -0.209, "structure_is_from": "Alexandria"}, {"formula": "Ti2Sn", "space_group": "P6_3/mmc", "share_of_atoms": 0.5, "formation_energy_eV_per_atom": -0.382, "structure_is_from": "the Materials Project"}], "energy_above_that_mixture_meV_per_atom": -48}, "measured": ["Measured on Ti3Sn (P63/mmc): density 6 g/cm³."], "notes_on_the_results": {"notes": ["Another structure of this formula, one from our own calculations in space group Cmcm, lies 5 meV per atom above the crystal, which counts as a tie, and its volume is about 2% smaller.", "Another structure of this formula, one from the Materials Project in space group Cmcm, lies 14 meV per atom above the crystal.", "The relaxed crystal is itself among the listed phases, one built by analogy."]}, "run_times": {"relaxation_and_ground_state": ["The learned potential PET-MAD, first guess at the structure, which DFT may not use (8 atoms): 10 s on 4 vCPUs (AMD EPYC).", "r²SCAN single point, 8 runs (8 atoms): from 4 s (500 k-points, light settings) to 48 s (500 k-points, spin-polarised, light settings) on 4 vCPUs (Intel Xeon), summing to 3.1 min.", "r²SCAN single point, 6 runs (16 atoms, spin-polarised): from 7 s (250 k-points, light settings) to 49 s (432 k-points) on 16 vCPUs, summing to 2.1 min.", "r²SCAN relaxation (8 atoms, 256 k-points, spin-polarised, 8 steps): 34 s on 4 vCPUs (Intel Xeon).", "r²SCAN relaxation (16 atoms, 175 k-points, spin-polarised, 5 steps): 26 s on 16 vCPUs (Intel Xeon).", "r²SCAN single point with band energies, 2 runs (8 atoms, 864 k-points, bands at 78 k-points, spin-polarised): 7 to 13 s each on 16 vCPUs (AMD EPYC).", "r²SCAN single point with density of states (8 atoms, 128 k-points, 1,024-point k-mesh for the density of states, spin-polarised): 24 s on 4 vCPUs (Intel Xeon).", "r²SCAN+SOC single point with density of states (8 atoms, 128 k-points, 1,024-point k-mesh for the density of states): 33 s on 16 vCPUs (Intel Xeon).", "Together these used 72 vCPU-minutes."]}}